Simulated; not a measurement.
{"formula": "HfNbMn2", "space_group": "P4/mmm", "property": "altermagnetism and spin splitting", "method": {"name": "r²SCAN", "program": "dft", "known_error": "Its classing of a given order agreed with a second analysis for all 137 antiferromagnets in our tests, so it is as sure as the calculated order and structure."}, "notes": ["These values belong to the calculated collinear order, which may well not be the real one, and another order would have others.", "The values leave out spin–orbit coupling.", "The remaining notes are on the crystal's structure and ground state.", "r²SCAN can give a metal moments that are too large, or that the real one lacks, and can choose the wrong order.", "r²SCAN's large moments on Mn made several metals' volumes over 5% too large in our tests."], "caution": "The crystal's structure or ground state is in some doubt; see the notes after the results.", "structure": {"cell": {"a": 4.161, "c": 3.932}, "sites": [["Hf", "1a", 0, 0, 0], ["Nb", "1c", 0.5, 0.5, 0], ["Mn", "2e", 0, 0.5, 0.5]], "relaxed_in": "r²SCAN", "starting_structure": "a calculated one from the Alexandria database"}, "values": {"is_altermagnet": false, "largest_spin_moment_within_a_sphere_μB": 3.49, "best_other_order_less_best_altermagnet_meV_per_magnetic_atom": -321}, "ground_state": {"method": "r²SCAN", "program": "dft", "energy_above_hull_meV_per_atom": 129, "magnetic_order": "antiferromagnetic"}, "notes_on_the_results": {"notes": ["In the calculated order, spins are parallel out to 2.94 Å, and opposed in all of the Mn–Mn pairs at 3.93 Å and in none at 4.16 Å. The real crystal's pattern can be another.", "It isn't an altermagnet, since a translation takes one spin's atoms to the other's, which makes the two spins' bands the same at every k-point. Of the orders that were searched, the best altermagnet lies 321 meV per Mn higher. That compares the best order of each sort on the structure and k-points of the search's rougher runs, and so leaves out what each gains by relaxing.", "The remaining notes are on the crystal's structure and ground state.", "The crystal's relaxation moved far from the starting structure."]}}